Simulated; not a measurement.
{"subject": "A step of wet etching: the Si–As bond of SiH₂(OH)–AsH₂, attacked in water by F⁻, with 3 further water molecules", "context": "The cluster is a free molecule that stands for one site of arsenic-doped silicon, with no lattice to hold it. The etchant is met in ammonium fluoride and buffered HF. Clusters and etchants are crossed systematically, so this needn't be a workable etch, and one step's rate isn't a film's etch rate.", "cluster_smiles": "O[SiH2:1][AsH2:2]", "etchant_smiles": "[F-:3]", "numbered_atoms": "1 is the centre, 2 leaves it, and 3 or an atom like it attacks. Protons on N, O, S and halogens are free to move, so the names are of the starting forms.", "total_charge": -1, "method": {"search": "A learned potential (OrbMol-v2), with a correction for the solvent that we fitted to DFT, searched at random for the complexes, intermediates and saddles, with protons passing directly or by way of the other molecules. It kept only paths on which the named etchant breaks the named bond, though a water may bind the centre too, and which leave the cluster's other bonds whole. So an attack by another of the molecules, on another bond or on a capping group may be faster. Most of that search ran on a quicker network that we taught to copy the potential, which then refined the lowest. All structures are closed shells, so no path by way of radicals, or of the solid's own electrons and holes, was searched.", "structures_and_vibrations": "B3LYP-D4 in PySCF, in a C-PCM continuum of water with SMD's radii (but at least 2 Å for metals), then converged the lowest candidates, followed each saddle downhill to both its ends by relaxations in short steps, and gave the vibrations, by differences of its forces. Its basis is def2-SVP on H to F, and def2-TZVP on heavier atoms without the main groups' f functions, with diffuse functions on N, chalcogens and halogens. Every structure, vibration and energy here is from DFT or beyond. ", "energies": "Final energies are single points by PySCF, in the def2-TZVPD basis with density fitting, in SMD's continuum of water at 25 °C, with SMD18's radii for Br and I and at least 2 Å for each metal. Elements past Kr have def2's scalar-relativistic core potentials, and there is no other relativity, no spin–orbit coupling and no counterpoise correction. The second continuum is C-PCM, with 1.2 times the van der Waals radii (1.32 Å for H, and at least 2.4 Å for metals) and no surface tensions. The values in a vacuum are on the same structures. There most ions with two or more negative charges don't bind their last electrons, which only the basis holds in. CCSD(T) is a composite estimate of its basis limit in a vacuum, with ωB97M-V's solvation energy added: Hartree–Fock in quadruple zeta, MP2's correlation extrapolated from triple and quadruple zeta (both by PySCF), and Psi4's DLPNO-CCSD(T) less its local MP2 in triple zeta, with its normal cut-offs, but for a tight one on pairs and looser ones on triples. The bases are jun-cc-pV(n+d)Z for H, B to F and Al to Cl, cc-pwCVnZ for the d block, and aug-cc-pwCVnZ less its highest diffuse shell for the heavier p block, with core potentials from Cu on. The d block's outer cores and the heavier p block's d shells are correlated, and other cores are frozen. On 14 small reactions of ours, the local approximation was 0.014 eV (0.6% of their mean size) from canonical CCSD(T) on average, and at most 0.04 eV (3%), and bound every complex a little too weakly.", "charges_and_bond_orders": "Charges, Wiberg's bond orders (both in intrinsic atomic orbitals) and frontier levels are ωB97M-V's in SMD. Atoms are numbered by their lines in that point's own structure, and angles are in degrees.", "free_energies": "A free energy adds to each method's energy the zero-point and thermal terms of a rigid rotor and harmonic oscillator, with Grimme's free-rotor entropy for soft modes, at 1 mol/L. Each state is the lowest arrangement that was found for it, with no symmetry number or entropy of conformers, so values are for one bond. Changes of conformer and of hydrogen bonds, the moves of protons away from an intermediate's centre or within the reactants' and products' complexes, and a metal's uptake of water are all taken to be fast.", "barriers_and_rates": "The barrier is the largest rise in free energy along the path, from the separate reactants, their complex, or any intermediate that is reached before that rise's top. B3LYP-D4, with estimated thermal terms, judges which minima off the path are so reached. But where such a minimum seemed deep enough to raise the barrier, and its way in lay within about 30 kJ/mol of that top, ωB97M-V at 25 °C settles it for all methods. Every method's barrier is along the path that is lowest by ωB97M-V, which needn't be its own lowest. Rates are Eyring's, with no tunnelling or recrossing. The continuum is that of pure water at 25 °C at every temperature, which is a rough stand-in for a hot or concentrated bath, and its own entropy is counted in the energy. Bringing molecules together costs a gas's entropy here, so a barrier from the separate reactants probably grows too fast with temperature, by roughly 15 kJ/mol in 100 K, and these rates give no reliable activation energy."}, "known_errors": "These calculations missed their check against measurements, in every method. On 31 measured rates of molecules in water, ωB97M-V's barriers are 13 kJ/mol (17%) off on average, which is over a hundredfold in rate. It orders 49 of 53 clearly different pairs of molecules' rates rightly, but its differences are about as far off as the measured ones are large. Against 19 etch rates of Si, Ge and their compounds, each taken as one site's barrier, it's 27 kJ/mol (30%) off, and orders only 16 of 21 clear pairs rightly, so it doesn't predict selectivities. Its 22 activation energies are 30 kJ/mol (51%) too low on average. No molecule tested an oxidation, fluoride's attack on Si, or any bond of Si or Ge but Si–O, and nothing tested HfO₂, ZrO₂, a low-k film or any III–V compound but AlN. In our own tests, three new searches in place of the one, with an earlier and less thorough way of following them up, moved 102 barriers by 4 kJ/mol (6%) on average, 13 of them by over 10, and by at most 26. Converging and vibrating the structures again in a triple-zeta basis on every atom moved 21 smaller cases' barriers by 1.2 kJ/mol (1.4%) on average, and by at most 4. The forces leave out the grid's response. Adding it, on a finer grid, moved 34 structures' free energies by 0.3 kJ/mol on average (0.4% of a typical barrier), and by at most 3.", "separate_reactants": {"about": "The zero of every level is the cluster alone at 1 mol/L, and the etchant together with its waters at 1 mol/L, each in the continuum.", "cluster": {"centre": "Si2", "centre's_charge": 0.97, "centre's_neighbours": [{"atoms": "Si2–As3", "group": "AsH₂, which leaves", "length_ang": 2.373, "bond_order": 0.99, "charge": -0.09}, {"atoms": "Si2–O1", "group": "OH", "length_ang": 1.666, "bond_order": 0.74, "charge": -0.91, "hydrogen_bonds_accepted": 0, "angle_from_the_leaving_atom": 115}, {"atoms": "Si2–H5", "group": "H", "length_ang": 1.487, "bond_order": 0.89, "charge": -0.18, "angle_from_the_leaving_atom": 108}, {"atoms": "Si2–H6", "group": "H", "length_ang": 1.481, "bond_order": 0.92, "charge": -0.17, "angle_from_the_leaving_atom": 110}], "highest_filled_eV": -9.138, "lowest_empty_eV": 1.042}, "etchant_with_its_waters": {"molecules": "F⁻ + 3 H₂O", "highest_filled_eV": -11.043, "imaginary_modes_counted_as_real_per_cm": ["44i"]}}, "mechanism": "associative: the centre takes a new group, and the bond breaks afterwards", "lowest_path_found": [{"point": "the reactants' complex", "molecules": "AsSiH₅O + F⁻ + 3 H₂O", "free_energy_at_25_C_kJ_per_mol": {"ωB97M-V": 22.3, "PBE0-D3(BJ)": 17.5, "r²SCAN-D4": 15.7, "LC-ωPBE-D3(BJ)": 24.5, "CCSD(T)": 23.8, "ωB97M-V in C-PCM": 20.1}, "energy_without_thermal_terms_by_ωB97M-V_kJ_per_mol": -43.2, "centre": "Si2", "centre's_charge": 0.98, "centre's_neighbours": [{"atoms": "Si2–As3", "group": "AsH₂, which leaves", "length_ang": 2.383, "bond_order": 0.94, "charge": -0.11}, {"atoms": "Si2–O1", "group": "OH", "length_ang": 1.646, "bond_order": 0.79, "charge": -0.96, "hydrogen_bonds_accepted": 0, "angle_from_the_leaving_atom": 111}, {"atoms": "Si2–H9", "group": "H", "length_ang": 1.484, "bond_order": 0.91, "charge": -0.17, "angle_from_the_leaving_atom": 112}, {"atoms": "Si2–H10", "group": "H", "length_ang": 1.49, "bond_order": 0.89, "charge": -0.19, "angle_from_the_leaving_atom": 107}], "imaginary_modes_counted_as_real_per_cm": ["15i"]}, {"point": "saddle 1", "what": "Between the two ends of its descents, Si2–F4 forms.", "unstable_mode_per_cm": "100i", "that_mode_mostly_changes": ["Si2–F4"], "free_energy_at_25_C_kJ_per_mol": {"ωB97M-V": 43.2, "PBE0-D3(BJ)": 48.5, "r²SCAN-D4": 39.2, "LC-ωPBE-D3(BJ)": 51.8, "CCSD(T)": 50.7, "ωB97M-V in C-PCM": 36.3}, "energy_without_thermal_terms_by_ωB97M-V_kJ_per_mol": -28.5, "centre": "Si2", "centre's_charge": 1.0, "centre's_neighbours": [{"atoms": "Si2–As3", "group": "AsH₂, which leaves", "length_ang": 2.386, "bond_order": 0.92, "charge": -0.14}, {"atoms": "Si2–O1", "group": "OH", "length_ang": 1.67, "bond_order": 0.74, "charge": -0.93, "hydrogen_bonds_accepted": 0, "angle_from_the_leaving_atom": 116}, {"atoms": "Si2–F4", "group": "F", "length_ang": 2.234, "bond_order": 0.17, "charge": -0.67, "hydrogen_bonds_accepted": 2, "angle_from_the_leaving_atom": 80}, {"atoms": "Si2–H9", "group": "H", "length_ang": 1.484, "bond_order": 0.87, "charge": -0.2, "angle_from_the_leaving_atom": 119}, {"atoms": "Si2–H10", "group": "H", "length_ang": 1.51, "bond_order": 0.84, "charge": -0.24, "angle_from_the_leaving_atom": 101}]}, {"point": "intermediate 1", "what": "an adduct", "molecules": "AsSiH₅OF⁻ + 3 H₂O", "free_energy_at_25_C_kJ_per_mol": {"ωB97M-V": 25.4, "PBE0-D3(BJ)": 27.7, "r²SCAN-D4": 22.5, "LC-ωPBE-D3(BJ)": 34.3, "CCSD(T)": 23.6, "ωB97M-V in C-PCM": 11.6}, "energy_without_thermal_terms_by_ωB97M-V_kJ_per_mol": -42.2, "centre": "Si2", "centre's_charge": 1.16, "centre's_neighbours": [{"atoms": "Si2–As3", "group": "AsH₂, which leaves", "length_ang": 2.56, "bond_order": 0.7, "charge": -0.35}, {"atoms": "Si2–O1", "group": "OH", "length_ang": 1.702, "bond_order": 0.67, "charge": -0.88, "hydrogen_bonds_accepted": 1, "angle_from_the_leaving_atom": 94}, {"atoms": "Si2–F4", "group": "F", "length_ang": 1.762, "bond_order": 0.41, "charge": -0.65, "hydrogen_bonds_accepted": 1, "angle_from_the_leaving_atom": 178}, {"atoms": "Si2–H9", "group": "H", "length_ang": 1.489, "bond_order": 0.85, "charge": -0.23, "angle_from_the_leaving_atom": 89}, {"atoms": "Si2–H10", "group": "H", "length_ang": 1.489, "bond_order": 0.85, "charge": -0.23, "angle_from_the_leaving_atom": 89}]}, {"point": "saddle 2", "what": "Between the two ends of its descents, Si2–As3 breaks.", "unstable_mode_per_cm": "72i", "that_mode_mostly_changes": ["Si2–As3"], "free_energy_at_25_C_kJ_per_mol": {"ωB97M-V": 30.5, "PBE0-D3(BJ)": 36.3, "r²SCAN-D4": 30.1, "LC-ωPBE-D3(BJ)": 45.5, "CCSD(T)": 32.9, "ωB97M-V in C-PCM": 15.4}, "energy_without_thermal_terms_by_ωB97M-V_kJ_per_mol": -35.9, "centre": "Si2", "centre's_charge": 1.37, "centre's_neighbours": [{"atoms": "Si2–As3", "group": "AsH₂, which leaves", "length_ang": 3.271, "bond_order": 0.22, "charge": -0.66}, {"atoms": "Si2–O1", "group": "OH", "length_ang": 1.645, "bond_order": 0.76, "charge": -0.91, "hydrogen_bonds_accepted": 1, "angle_from_the_leaving_atom": 83}, {"atoms": "Si2–F4", "group": "F", "length_ang": 1.657, "bond_order": 0.55, "charge": -0.63, "hydrogen_bonds_accepted": 0, "angle_from_the_leaving_atom": 175}, {"atoms": "Si2–H9", "group": "H", "length_ang": 1.47, "bond_order": 0.88, "charge": -0.2, "angle_from_the_leaving_atom": 75}, {"atoms": "Si2–H10", "group": "H", "length_ang": 1.47, "bond_order": 0.88, "charge": -0.2, "angle_from_the_leaving_atom": 80}]}, {"point": "intermediate 2", "what": "an intermediate with the bond broken and a new group on the centre", "molecules": "SiH₃OF + AsH₂⁻ + 3 H₂O", "free_energy_at_25_C_kJ_per_mol": {"ωB97M-V": 21.0, "PBE0-D3(BJ)": 25.4, "r²SCAN-D4": 16.9, "LC-ωPBE-D3(BJ)": 36.2, "CCSD(T)": 22.1, "ωB97M-V in C-PCM": 3.5}, "energy_without_thermal_terms_by_ωB97M-V_kJ_per_mol": -42.9, "centre": "Si2", "centre's_charge": 1.44, "centre's_neighbours": [{"atoms": "Si2–As3", "group": "AsH₂, which leaves", "length_ang": 4.287, "bond_order": 0, "charge": -0.7}, {"atoms": "Si2–O1", "group": "OH", "length_ang": 1.62, "bond_order": 0.84, "charge": -0.94, "hydrogen_bonds_accepted": 0, "angle_from_the_leaving_atom": 87}, {"atoms": "Si2–F4", "group": "F", "length_ang": 1.638, "bond_order": 0.59, "charge": -0.59, "hydrogen_bonds_accepted": 1, "angle_from_the_leaving_atom": 84}, {"atoms": "Si2–H9", "group": "H", "length_ang": 1.474, "bond_order": 0.89, "charge": -0.19, "angle_from_the_leaving_atom": 156}, {"atoms": "Si2–H10", "group": "H", "length_ang": 1.474, "bond_order": 0.87, "charge": -0.21, "angle_from_the_leaving_atom": 42}]}, {"point": "saddle 3", "what": "Between the two ends of its descents, H8 moves from O1 to As3.", "unstable_mode_per_cm": "1026i", "that_mode_mostly_changes": ["O1–H8", "As3–H8"], "free_energy_at_25_C_kJ_per_mol": {"ωB97M-V": 25.1, "PBE0-D3(BJ)": 26.4, "r²SCAN-D4": 12.4, "LC-ωPBE-D3(BJ)": 38.0, "CCSD(T)": 25.2, "ωB97M-V in C-PCM": 9.4}, "energy_without_thermal_terms_by_ωB97M-V_kJ_per_mol": -23.9, "centre": "Si2", "centre's_charge": 1.43, "centre's_neighbours": [{"atoms": "Si2–As3", "group": "AsH₂, which leaves", "length_ang": 4.151, "bond_order": 0, "charge": -0.48}, {"atoms": "Si2–O1", "group": "OH", "length_ang": 1.614, "bond_order": 0.85, "charge": -0.94, "hydrogen_bonds_accepted": 2, "angle_from_the_leaving_atom": 39}, {"atoms": "Si2–F4", "group": "F", "length_ang": 1.636, "bond_order": 0.59, "charge": -0.61, "hydrogen_bonds_accepted": 0, "angle_from_the_leaving_atom": 106}, {"atoms": "Si2–H9", "group": "H", "length_ang": 1.479, "bond_order": 0.87, "charge": -0.21, "angle_from_the_leaving_atom": 77}, {"atoms": "Si2–H10", "group": "H", "length_ang": 1.478, "bond_order": 0.88, "charge": -0.2, "angle_from_the_leaving_atom": 143}], "other_changing_bonds": [{"atoms": "O1–H8", "length_ang": 1.189, "bond_order": 0.45}, {"atoms": "As3–H8", "length_ang": 1.881, "bond_order": 0.47}]}, {"point": "the products' complex", "molecules": "SiH₂OF⁻ + AsH₃ + 3 H₂O", "free_energy_at_25_C_kJ_per_mol": {"ωB97M-V": -42.8, "PBE0-D3(BJ)": -29.0, "r²SCAN-D4": -41.9, "LC-ωPBE-D3(BJ)": -31.6, "CCSD(T)": -43.6, "ωB97M-V in C-PCM": -41.3}, "energy_without_thermal_terms_by_ωB97M-V_kJ_per_mol": -88.8, "centre": "Si2", "centre's_charge": 1.4, "centre's_neighbours": [{"atoms": "Si2–As3", "group": "AsH₃, which leaves", "length_ang": 4.236, "bond_order": 0, "charge": 0.1}, {"atoms": "Si2–O1", "group": "O", "length_ang": 1.588, "bond_order": 0.98, "charge": -1.05, "hydrogen_bonds_accepted": 3}, {"atoms": "Si2–F4", "group": "F", "length_ang": 1.647, "bond_order": 0.57, "charge": -0.62, "hydrogen_bonds_accepted": 0}, {"atoms": "Si2–H9", "group": "H", "length_ang": 1.488, "bond_order": 0.85, "charge": -0.23}, {"atoms": "Si2–H10", "group": "H", "length_ang": 1.487, "bond_order": 0.85, "charge": -0.23}], "imaginary_modes_counted_as_real_per_cm": ["57i"]}], "barrier": {"at_25_C_kJ_per_mol": {"ωB97M-V": 43.2, "PBE0-D3(BJ)": 48.5, "r²SCAN-D4": 39.2, "LC-ωPBE-D3(BJ)": 51.8, "CCSD(T)": 50.7, "ωB97M-V in C-PCM": 36.3}, "range_over_the_methods_kJ_per_mol": 15.5, "that_range_as_percent_of_ωB97M-V's_barrier": 36, "by_ωB97M-V_it_runs": "from the separate reactants to saddle 1", "its_parts_by_ωB97M-V_kJ_per_mol": {"energy_in_a_vacuum": -109.3, "the_continuum": 80.7, "zero_point_energy": 13.9, "thermal_enthalpy": -4.1, "minus_T_times_entropy": 61.9}, "the_same_rise_by_the_structures'_B3LYP-D4_kJ_per_mol": 57.0}, "rates": [{"celsius": 25, "barrier_by_ωB97M-V_kJ_per_mol": 43.2, "log10_of_the_rate_per_second_with_1_mol_per_L_of_etchant": {"ωB97M-V": 5.2, "PBE0-D3(BJ)": 4.3, "r²SCAN-D4": 5.9, "LC-ωPBE-D3(BJ)": 3.7, "CCSD(T)": 3.9, "ωB97M-V in C-PCM": 6.4}, "log10_of_the_dilute_rate_constant_from_the_separate_reactants_by_ωB97M-V_L_per_mol_s": 5.2}, {"celsius": 80, "barrier_by_ωB97M-V_kJ_per_mol": 54.3, "log10_of_the_rate_per_second_with_1_mol_per_L_of_etchant": {"ωB97M-V": 4.8, "PBE0-D3(BJ)": 4.0, "r²SCAN-D4": 5.4, "LC-ωPBE-D3(BJ)": 3.6, "CCSD(T)": 3.7, "ωB97M-V in C-PCM": 5.9}}], "net_reaction": {"about": "That bond's reaction with the neutral reagent, between separate molecules in the continuum with no explicit water, each at 1 mol/L but for water, which is pure. Against eight measured equilibria, ωB97M-V's net reactions are 28 kJ/mol (109%) too favourable for the four in which HF replaces a borate's OH, and 6 (47%) off on average for the rest. Against the NBS tables (Wagman et al., J. Phys. Chem. Ref. Data 11, Suppl. 2, 1982), ωB97M-V in SMD hydrates a lone HF 14 kJ/mol (43%) too weakly, and a water 4 kJ/mol (16%) too strongly, which by itself makes the side with HF too high.", "smiles": "F + O[SiH2][AsH2] >> O[SiH2]F + [AsH3]", "free_energy_at_25_C_kJ_per_mol": {"ωB97M-V": -116.6, "PBE0-D3(BJ)": -99.7, "r²SCAN-D4": -114.0, "LC-ωPBE-D3(BJ)": -107.5, "CCSD(T)": -113.5, "ωB97M-V in C-PCM": -118.5}, "energy_without_thermal_terms_by_ωB97M-V_kJ_per_mol": -109.4}, "starts_in_the_search": 8873, "series": ["SiH₂(OH) bound to a dopant, in which what changes is the group that leaves", "SiH₂(OH)–AsH₂ with each etchant"], "structures_ang": {"the separate cluster": ["O -0.643 0.157 1.534", "Si -0.761 0.339 -0.118", "As 1.219 -0.132 -1.340", "H -0.331 -0.695 1.877", "H -1.839 -0.531 -0.658", "H -1.136 1.759 -0.305", "H 2.106 0.590 -0.330", "H 1.386 -1.488 -0.660"], "the reactants' complex": ["O 0.303 -2.193 0.118", "Si 1.513 -1.224 0.672", "As 2.374 0.156 -1.071", "F -1.818 -1.032 -0.595", "O -0.976 1.005 -1.996", "O -2.202 0.258 1.638", "O -1.296 2.587 0.325", "H -0.554 -1.748 -0.190", "H 2.548 -2.125 1.237", "H 1.032 -0.311 1.746", "H 3.331 -0.910 -1.592", "H 3.416 0.791 -0.156", "H -1.300 0.202 -1.501", "H -0.011 0.890 -2.035", "H -2.075 -0.275 0.804", "H -1.518 -0.065 2.244", "H -1.612 1.849 0.893", "H -1.154 2.145 -0.541"], "saddle 1": ["O -1.483 -0.694 0.673", "Si -1.293 -0.839 -0.980", "As -1.280 1.197 -2.223", "F 0.784 -0.129 -0.567", "O 0.409 0.319 2.636", "O 2.118 -1.440 1.232", "O 0.956 2.190 0.591", "H -0.746 -0.343 1.213", "H -0.480 -1.979 -1.475", "H -2.694 -1.326 -1.261", "H -0.131 0.817 -3.146", "H -2.350 0.770 -3.225", "H 1.079 -0.336 2.341", "H 0.602 1.108 2.084", "H 1.627 -1.009 0.479", "H 1.800 -2.354 1.253", "H 0.895 1.343 0.069", "H 0.187 2.706 0.305"], "intermediate 1": ["O -0.611 0.083 -0.719", "Si -1.851 -0.016 0.442", "As -3.656 -0.606 -1.276", "F -0.646 0.388 1.662", "O 1.625 1.611 -0.536", "O 3.450 -0.110 0.545", "O 1.520 -1.184 2.291", "H -0.921 -0.085 -1.621", "H -2.640 1.192 0.809", "H -2.133 -1.306 1.131", "H -3.347 0.456 -2.336", "H -2.916 -1.702 -2.048", "H 1.824 1.922 -1.432", "H 0.796 1.074 -0.626", "H 2.835 0.519 0.087", "H 3.706 -0.749 -0.136", "H 2.225 -0.851 1.693", "H 0.739 -0.637 2.069"], "saddle 2": ["O -1.214 0.442 0.876", "Si -1.385 1.810 -0.021", "As 0.811 0.320 -1.932", "F -2.411 2.677 0.950", "O 1.093 -0.010 2.390", "O 1.812 -1.868 0.422", "O -0.926 -2.048 -0.054", "H -1.140 -0.458 0.448", "H -0.213 2.697 -0.030", "H -2.173 1.668 -1.254", "H -0.004 -0.673 -2.772", "H 1.261 1.096 -3.179", "H 1.647 0.785 2.365", "H 0.266 0.245 1.922", "H -1.013 -2.046 -1.020", "H 1.669 -1.227 1.158", "H 0.049 -2.121 0.102", "H 1.871 -1.289 -0.373"], "intermediate 2": ["O -1.571 -1.213 -1.266", "Si -2.436 -0.564 -0.060", "As 1.048 -0.965 2.404", "F -2.130 1.041 0.047", "O 1.840 0.993 -1.990", "O 1.023 -1.461 -0.969", "O 0.716 1.828 0.365", "H -0.572 -1.338 -1.166", "H -3.865 -0.671 -0.405", "H -2.099 -1.109 1.268", "H 2.219 -0.136 2.950", "H 0.013 -0.020 3.024", "H 1.426 1.399 -1.187", "H 1.285 1.280 -2.731", "H 1.371 -0.655 -1.419", "H 1.108 -1.249 -0.003", "H -0.248 1.829 0.234", "H 0.871 1.009 0.904"], "saddle 3": ["O -0.402 0.730 0.397", "Si -1.368 1.844 1.053", "As -1.522 -1.779 -0.967", "F -1.629 1.504 2.631", "O 1.516 -0.920 1.663", "O 2.069 -1.775 -1.052", "O 1.671 0.967 -1.382", "H -0.892 -0.221 -0.122", "H -2.715 1.854 0.442", "H -0.734 3.180 1.049", "H -2.589 -1.127 -1.850", "H -2.542 -2.180 0.101", "H 1.814 -1.333 0.827", "H 0.834 -0.286 1.353", "H 1.993 -0.812 -1.250", "H 1.165 -2.108 -1.197", "H 0.938 0.997 -0.720", "H 2.395 1.465 -0.974"], "the products' complex": ["O -0.396 0.147 1.125", "Si 0.257 -1.267 1.429", "As 0.653 -0.733 -2.755", "F 1.765 -1.385 0.777", "O -0.698 1.980 3.038", "O -2.321 0.395 -0.713", "O 0.969 1.954 -0.350", "H -0.034 -1.869 -2.009", "H 0.493 -1.522 2.875", "H -0.470 -2.413 0.822", "H 0.367 -1.337 -4.126", "H 2.029 -1.383 -2.658", "H -0.572 1.293 2.323", "H -0.059 2.675 2.826", "H -1.847 0.350 -1.557", "H -1.604 0.288 -0.027", "H 0.982 1.542 -1.229", "H 0.486 1.288 0.208"]}, "run_times": ["search by a learned potential (OrbMol-v2) plus a model of solvation, 2 runs (10 to 18 atoms): 170 to 983 s each on 16 vCPUs (Intel Xeon).", "convergence of saddles, with the descents to their ends, by B3LYP-D4 in C-PCM water, in PySCF, 3 runs (18 atoms): 305 to 357 s each on 8 vCPUs (AMD EPYC, Intel Xeon).", "relaxation of the lowest candidates by B3LYP-D4 in C-PCM water, in PySCF, 4 runs (18 atoms): 192 to 327 s each on 8 vCPUs (AMD EPYC, Intel Xeon).", "vibrations by B3LYP-D4 in C-PCM water, in PySCF, 7 runs (18 atoms): 208 to 285 s each on 16 vCPUs (AMD EPYC, Intel Xeon).", "search by a learned potential (OrbMol-v2) plus a model of solvation, 4 runs (2 to 8 atoms): 11 to 99 s each on 4 vCPUs (AMD EPYC).", "relaxation of the lowest candidates by B3LYP-D4 in C-PCM water, in PySCF, 5 runs (2 to 10 atoms): 12 to 149 s each on 4 vCPUs (AMD EPYC, Intel Xeon).", "vibrations by B3LYP-D4 in C-PCM water, in PySCF, 5 runs (2 to 10 atoms): 7 to 88 s each on 4 vCPUs (AMD EPYC, Intel Xeon).", "def2-TZVPD single points in PySCF, in four functionals in SMD water, and in ωB97M-V also in C-PCM and a vacuum, 12 runs (2 to 18 atoms): 11 to 418 s each on 4 vCPUs (AMD EPYC, Intel Xeon)."]}